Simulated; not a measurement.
{"formula": "IrAs2", "space_group": "P2_1/c", "property": "each d shell's own U and V, and the gap and moments with them", "method": {"name": "linear response for U and V, starting from the crystal as relaxed in r²SCAN", "program": "dft", "settings": {"element": "Ir"}, "run_in": "PBEsol+U+V", "as_run": ["The DFT code calculated U and V by linear response in PBEsol, without spin and with no atom moved, and repeated that until they were self-consistent."], "by_quantity": ["band gap: PBEsol with its own U and V"], "in_general": "U, the repulsion within a d shell, and V, that with the ligands' p shells, come from their occupations' response to shifted levels, self-consistently in PBEsol, on the ground state's structure and magnetic order. A U belongs to its functional and orbitals, here the 2+ ions'. Gaps missed measured ones by 0.7 eV on average. A 3d oxide's valence top can be falsely O p, as in LiCoO₂. The DFT code calculates the states, their responses and each U and V. Our own scripts take means, gaps and orbitals' shares from its outputs, and the middle of any V that it gives only as a range.", "caveats": ["U and V are calculated, but the orbitals on which they act were chosen here partly for giving gaps nearer to some measured ones, perhaps including this crystal's."]}, "notes": ["The DFT code calculated U and V by linear response in PBEsol, without spin and with no atom moved, and repeated that until they were self-consistent."], "structure": {"cell": {"a": 6.09, "b": 6.097, "c": 6.189, "beta": 112.89}, "sites": [["Ir", "4e", 0.2275, 0.0004, 0.2085], ["As", "4e", 0.1616, 0.1291, 0.8161], ["As", "4e", 0.3456, 0.6256, 0.1265]], "relaxed_in": "r²SCAN", "starting_structure": "a measured one from the Crystallography Open Database"}, "values": {"mean_U_by_linear_response_in_eV": 5.1, "mean_V_to_the_ligands_by_linear_response_in_eV": 0.47, "band_gap_by_PBEsol+U+V_in_eV": 0.55, "largest_moment_of_an_atom_by_PBEsol+U+V_in_μB": 0, "d_share_of_the_valence-band_top_by_PBEsol+U+V_in_%": 12}, "notes_on_the_results": {"notes": ["U: Ir 5.10 eV. V: Ir–As 0.51 eV at 2.43 Å and 0.43 eV at 2.52 Å, with 0.48 eV at lengths between.", "Raising the d levels of one Ir atom drives electrons out of its shell at 0.425 per eV with the potential held, and at 0.142 once the other electrons have responded. U is roughly the difference of those two rates' reciprocals.", "Occupations of the natural d orbitals, out of 1: Ir, 7.90 electrons, 0.91 × 2, 0.84, 0.65, 0.63 of each spin.", "Band gap: U and V give 0.55 eV, the same U alone gives 0.43 eV, and plain PBEsol gives 0.80 eV. A U lowers any orbital that bonding has more than half filled, even a formally empty one, and so can narrow a gap.", "Within 0.3 eV of the k-mesh's band edges, the valence band is 79% As p and 12% Ir d, and the conduction band 49% Ir d, 34% As p and 17% other orbitals. Here d is counted on the 2+ ions' orbitals, and the other orbitals are all the rest, such as s bands and the other cations' empty shells."]}, "run_times": {"this_calculation": ["PBEsol+U+V self-consistent Hubbard parameters by DFPT with ground states and bands (12 atoms, 2×2×2 k-mesh, 4-point q-mesh): 3.1 min on 16 vCPUs (AMD EPYC)."]}}